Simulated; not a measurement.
{"formula": "C26H26Br2O2P2", "space_group": "P-1", "property": "orbital make-up of the electronic states", "method": {"name": "r²SCAN+rVV10, with Löwdin's projections of the states", "program": "our DFT code", "known_error": "In our tests on 61 crystals, our DFT code and VASP agreed within 0.05 eV on a centre and 1 point on a share nine times in ten, but another choice of orbitals often changes a share by 10 to 60% of itself, and typically moves a centre by 0.1 eV, or by 0.3 for an early metal's d and 0.7 for a metal's p."}, "notes": ["Our DFT code projects the states on free atoms' orbitals, made orthogonal by Löwdin's method, and our own script averages over energy, so counts and shares are approximate.", "A shell's centre is the mean energy of the middle 80% of its filled states, over all its element's atoms, and its marks are the means around their 10% and 90% points. Its count includes its share of the bonds, so a formally empty shell has one too.", "What a shell has below the lowest energy that is counted, as in the 2s bands of N, O and F, is left out, so its count can be short.", "Energies are from the valence-band top, and states are counted down to −12 eV. A shell may have gaps between its marks, so its centre is a mean and needn't be a level. Weight in a distant band can pull a mark far out, and the centre too.", "The shares of the highest filled and the lowest empty state are means over any states that are degenerate with them. Those within 0.3 eV can differ, since a flatter band nearby can outweigh that state.", "The rest of the states lies in shells that aren't named, such as most elements' outer s, or in no orbital, as between the atoms.", "These states are calculated without spin–orbit coupling, which would split Br 4p.", "The remaining notes are on the crystal's structure and ground state.", "In a crystal of molecules, the gap in r²SCAN+rVV10 was typically 35 to 45% narrower than by G₀W₀ in our tests."], "caution": "The crystal's structure or ground state is in some doubt; see the notes after the results.", "values": {"filled_shells": {"C 2p": {"electrons_per_atom": 2.9, "centre_eV": -4.59, "lower_mark_eV": -9.3, "upper_mark_eV": -1.1}, "H 1s": {"electrons_per_atom": 0.7, "centre_eV": -5.69, "lower_mark_eV": -9.7, "upper_mark_eV": -3.0}, "P 3p": {"electrons_per_atom": 1.8, "centre_eV": -6.13, "lower_mark_eV": -9.9, "upper_mark_eV": -2.7}, "O 2p": {"electrons_per_atom": 4.9, "centre_eV": -5.02, "lower_mark_eV": -8.9, "upper_mark_eV": -2.2}, "Br 4p": {"electrons_per_atom": 5.7, "centre_eV": -0.29, "lower_mark_eV": -0.9, "upper_mark_eV": 0.0}}, "shares_within_0.3_eV_of_the_valence_band_top_percent": {"Br 4p": 91, "C 2p": 7, "the rest": 1}, "shares_within_0.3_eV_of_the_conduction_band_bottom_percent": {"C 2p": 79, "P 3p": 8, "O 2p": 2, "H 1s": 1, "the rest": 10}, "shares_of_the_highest_filled_state_percent": {"Br 4p": 93, "C 2p": 6, "the rest": 1}, "shares_of_the_lowest_empty_state_percent": {"C 2p": 77, "P 3p": 11, "O 2p": 2, "H 1s": 1, "the rest": 10}}, "structure": {"cell": {"a": 6.79, "b": 9.045, "c": 10.657, "alpha": 109.89, "beta": 92.91, "gamma": 98.29}, "sites": [["C", "2i", 0.0329, 0.3298, 0.3125], ["C", "2i", 0.0393, 0.5295, 0.6706], ["C", "2i", 0.0531, 0.0573, 0.5676], ["C", "2i", 0.0897, 0.7984, 0.6705], ["C", "2i", 0.1191, 0.2884, 0.8821], ["C", "2i", 0.1316, 0.1271, 0.8527], ["C", "2i", 0.2327, 0.4032, 0.9935], ["C", "2i", 0.2331, 0.5166, 0.6372], ["C", "2i", 0.2834, 0.7852, 0.6348], ["C", "2i", 0.2526, 0.0816, 0.9383], ["C", "2i", 0.354, 0.6439, 0.6183], ["C", "2i", 0.3582, 0.3579, 0.076], ["C", "2i", 0.3656, 0.1975, 0.0497], ["H", "2i", 0.0006, 0.172, 0.5954], ["H", "2i", 0.0199, 0.3236, 0.8187], ["H", "2i", 0.0606, 0.5696, 0.3188], ["H", "2i", 0.1831, 0.3193, 0.286], ["H", "2i", 0.2261, 0.5287, 0.0165], ["H", "2i", 0.2164, 0.0807, 0.5681], ["H", "2i", 0.3002, 0.9632, 0.2951], ["H", "2i", 0.2914, 0.4074, 0.6254], ["H", "2i", 0.2592, 0.9566, 0.9175], ["H", "2i", 0.3781, 0.8835, 0.6194], ["H", "2i", 0.4478, 0.4496, 0.1618], ["H", "2i", 0.5039, 0.6338, 0.5901], ["H", "2i", 0.5419, 0.8375, 0.8831], ["P", "2i", 0.0029, 0.9821, 0.7012], ["O", "2i", 0.228, 0.0562, 0.2943], ["Br", "2i", 0.4102, 0.7776, 0.3092]], "relaxed_in": "r²SCAN+rVV10", "starting_structure": "a measured one from the Crystallography Open Database"}, "ground_state": {"method": "r²SCAN+rVV10", "program": "our DFT code", "energy_above_hull_meV_per_atom": 138, "magnetic_order": "none"}, "notes_on_the_results": {"notes": ["The remaining notes are on the crystal's structure and ground state.", "The crystal's relaxation moved far from the starting structure."]}, "run_times": {"this_property": ["Our DFT code, r²SCAN+rVV10 single point with density of states (58 atoms, 36 k-points, 378-point k-mesh for the density of states): 1.9 min on 16 vCPUs (AMD EPYC)."]}}